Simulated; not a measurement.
{"formula": "NaMgBr2Cl", "space_group": "Cmcm", "property": "electric field gradients and quadrupole couplings", "method": {"name": "r²SCAN", "program": "dft", "known_error": "In our tests on 74 crystals, 83 quadrupole couplings of various elements lay typically 10% from the measured ones, and within 25% four times in five, though small ones can be far off."}, "notes": ["The gradients are for atoms at rest. Vzz is the tensor's principal value of largest size. A coupling is the size of eQVzz/h, for the isotope's tabulated quadrupole moment Q (Stone, IAEA, INDC(NDS)-0833, 2021).", "The remaining notes are on the crystal's structure and ground state.", "The gap of a halide in r²SCAN is typically 25 to 35% too narrow, by our tests."], "caution": "Some of these results are doubtful; see the notes after them.", "values": {"sites": {"Na": {"Vzz_1e21_V_per_m2": -0.15, "asymmetry": 0.61, "isotope": "23Na", "quadrupole_coupling_size_MHz": 0.378, "highest_NQR_line_MHz": 0.201}, "Mg": {"Vzz_1e21_V_per_m2": 0.152, "asymmetry": 0.5, "isotope": "25Mg", "quadrupole_coupling_size_MHz": 0.73, "highest_NQR_line_MHz": 0.21}, "Br": {"Vzz_1e21_V_per_m2": -12.8, "asymmetry": 0.32, "isotope": "79Br", "quadrupole_coupling_size_MHz": 95.9, "highest_NQR_line_MHz": 48.8}, "Cl": {"Vzz_1e21_V_per_m2": 6.34, "asymmetry": 0.81, "Vzz_axis": "along c", "isotope": "35Cl", "quadrupole_coupling_size_MHz": 12.5, "highest_NQR_line_MHz": 6.92}}}, "structure": {"cell": {"a": 3.889, "b": 13.05, "c": 9.519}, "sites": [["Na", "4c", 0, 0.2748, 0.25], ["Mg", "4a", 0, 0, 0], ["Br", "8f", 0, 0.3653, 0.557], ["Cl", "4c", 0, 0.9304, 0.25]], "relaxed_in": "r²SCAN", "starting_structure": "a calculated one from the Alexandria database"}, "ground_state": {"method": "r²SCAN", "program": "dft", "energy_above_hull_meV_per_atom": 36, "magnetic_order": "none"}, "notes_on_the_results": {"notes": ["By Löwdin's projections, Cl's p orbital along the axis of Vzz holds 1.88 electrons, and the two across it 1.95 each on average. These counts move charge from anions to cations, so they compare only between sites with like neighbours, and to about 0.03 electron. In our tests an imbalance of under 0.2 electron followed the gradient poorly.", "Where the asymmetry is near 1, Vzz's sign and axis say little."]}, "run_times": {"this_property": ["r²SCAN single point with electric field gradients (10 atoms, 160 k-points): 14 s on 4 vCPUs (Intel Xeon).", "r²SCAN single point (10 atoms, 160 k-points): 18 s on 4 vCPUs (Intel Xeon).", "Together these used 2.1 vCPU-minutes."]}}